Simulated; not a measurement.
{"material": "amorphous SiO₂/largely crystalline HfO₂ with an oxide layer of 50% Pm and 50% Zr, at 3.6×10¹⁴ cations/cm²", "family": "thinner and thicker dipole layers between amorphous silica and largely crystalline hafnia", "design": {"dopant": "Pm", "codopant": "Zr", "share": 50, "cations": 4}, "added_cations_1e14_per_cm2": {"Pm": 1.81, "Zr": 1.81}, "method": "Learned potentials made this structure. NEP89 quenched the two films, and PET-MAD relaxed them, and then, with every mass set to 25 u, melted the middle of the stack at 5000 K, held it at 3200 K for 4.5 ps, cooled it to 1400 K in 9 ps and then to 100 K, and relaxed it. r²SCAN in our DFT code at 500 eV (PAW, Γ point, dipole correction) then relaxed it for up to 12 steps, towards 0.12 eV/Å. Atoms tagged 0 stayed where the potentials put them, and those tagged 2 moved as one body. The undoped stacks' and crystalline oxides' values were calculated beforehand in our DFT code, with the same PAW files. A threshold shift is the vacuum step of a blank, which is the same stack with a layer of HfO₂, less this stack's. The learned potential is poor for open 4f shells, so it melted La in place of Pm, and only the DFT relaxation tells the two apart. There Pm is trivalent, with its 4f electrons held in the core, so their levels are left out of the gap. The blank's layer has as many cations as this one. What HSE06 adds to the blank is taken from a blank with eight. No cell was tested for whether bonds still join the silica to the hafnia.", "check_against_measurements": "At this dose the method failed its check. With La, Al and Y, mean shifts from the blank were 0.165 V off, where predicting no shift gives 0.166, though the three came out in the measured order. From the stack with no layer, which wasn't the check's zero, they were 0.05 V off. The measured values were interpolated or scaled from other doses, and the other elements and quantities are unchecked at this one. No measured shift was compared for Pm. No measured shift was compared for Zr.", "limits": "There is no silicon channel, gate metal or fixed charge, and the layer was put at the interface by hand. The potentials have no explicit long-range electrostatics. PET-MAD's energies favour large dipoles more than r²SCAN's do, so it probably exaggerates differences between layers. The slab's free faces can set its gap. The melt's height is fixed by an assumed volume for each oxide, which the added thickness mostly repeats.", "note": "This is one small glass. Its step scatters from glass to glass by 0.6 to 1.2 V, depending on the layer, so only the mean of many is a prediction. A state's shares are as our DFT code divides it among the atoms, and another division would give other shares.", "caution": "Some of these results are doubtful; see the notes after them.", "zero_of_the_shifts": "The blank only adds HfO₂ to HfO₂, which should shift nothing, yet its vacuum step lies 0.21 ± 0.05 V from that of the stack with no layer, for an unknown cause. So the zero of these shifts is unsure by about that much, and those from the blank were mostly more negative than the measured ones.", "threshold_shift_of_all_cells_V": {"mean": -0.258, "standard_error": 0.069, "cells": 127, "mean_from_the_stack_with_no_layer": -0.045}, "r2SCAN": {"vacuum_step_hafnia_less_silica_eV": 0.144, "slab_gap_eV": 3.638, "highest_filled_state_shares": {"O": 0.95, "Si": 0.0, "Hf": 0.05, "Pm": 0.0, "Zr": 0.0}, "lowest_empty_state_shares": {"O": 0.6, "Si": 0.38, "Hf": 0.0, "Pm": 0.01, "Zr": 0.0}, "threshold_shift_V": -1.143, "largest_force_left_eV_per_angstrom": 0.112, "dopants": {"Pm": {"effective_coordination_number": 5.11, "oxygen_bond_angstrom": 2.322, "share_of_its_oxygens_on_Si": 0.7, "share_of_its_oxygens_on_Hf": 0.3}, "Zr": {"effective_coordination_number": 5.98, "oxygen_bond_angstrom": 2.101, "share_of_its_oxygens_on_Si": 0.23, "share_of_its_oxygens_on_Hf": 0.77}}, "Si_O_Si_bridges": 41, "oxygens_on_one_Si": 13, "O_O_bonds": 0}, "structure_from_the_learned_potentials": {"cell_angstrom": [10.5, 10.5, 28.0], "elements": "O O Si O O O O Si Si O O Si O O O Si O O Si Si Si O O Si O O O Si O O Si Si O O O O O Si Si O O O Si Si O O Si O O Si O O O O O O O O O Si O Si Si O O O O Si Si O O Si O Hf O Hf O Hf Hf O O Hf Hf O O O O Hf O O O O O O O Hf O Hf O Hf O Hf O O Hf O O Hf O O O Hf O Hf O O O O O Hf O O O Hf O O O O Hf Hf O Hf Hf Hf O O O Hf O O O O O Hf O Pm O O Zr Zr O O O O Pm", "tags": "01110100010100111001001000001100110001001010111011101010000110101111011111221112112122221122211211111212211122222222111112111212122112122221122211111111111", "positions_angstrom": [[2.293, 9.936, 7.342], [7.718, 0.54, 10.16], [6.741, 6.294, 15.09], [2.202, 7.342, 11.138], [10.026, 10.475, 7.548], [3.275, 5.04, 11.162], [7.614, 9.796, 6.239], [3.198, 8.731, 6.748], [0.568, 2.601, 8.816], [3.408, 1.554, 12.699], [9.346, 1.275, 5.451], [4.435, 1.776, 11.478], [1.461, 1.271, 8.823], [9.196, 4.045, 5.582], [5.74, 2.47, 12.141], [6.194, 6.984, 9.693], [9.757, 9.957, 13.968], [6.15, 9.936, 8.394], [1.002, 10.329, 8.242], [6.888, 1.696, 12.991], [3.392, 6.002, 7.624], [3.493, 7.612, 7.901], [8.333, 2.133, 12.14], [0.441, 7.893, 5.948], [5.853, 1.203, 6.433], [0.282, 7.858, 7.589], [1.754, 5.787, 7.691], [6.083, 5.442, 6.89], [0.221, 7.951, 15.359], [5.013, 0.445, 10.674], [0.398, 6.431, 8.4], [9.341, 2.633, 6.371], [7.361, 7.633, 10.441], [4.73, 7.011, 10.29], [2.081, 8.043, 5.676], [0.166, 2.857, 7.274], [4.703, 9.292, 6.266], [3.075, 4.049, 9.876], [6.062, 10.117, 6.778], [10.09, 9.16, 5.367], [7.097, 2.208, 14.51], [6.029, 2.026, 8.894], [3.603, 6.616, 11.412], [9.2, 10.286, 6.142], [0.962, 9.453, 9.627], [1.527, 3.744, 9.47], [0.587, 9.585, 11.199], [9.614, 5.577, 7.804], [9.977, 0.278, 11.331], [2.334, 2.158, 13.763], [9.734, 2.392, 9.774], [6.267, 6.156, 8.333], [7.321, 6.727, 16.592], [4.55, 5.86, 6.423], [1.663, 9.681, 12.362], [10.116, 6.56, 5.436], [7.469, 5.895, 6.117], [5.995, 3.833, 6.894], [8.076, 2.392, 7.351], [6.207, 0.57, 9.581], [5.29, 7.112, 15.122], [9.087, 5.544, 6.227], [8.945, 1.406, 10.792], [3.85, 4.76, 8.594], [10.276, 8.163, 11.582], [4.19, 7.083, 12.819], [3.763, 2.678, 10.323], [0.689, 6.788, 11.442], [6.465, 2.39, 7.376], [6.844, 0.104, 12.954], [0.253, 6.253, 9.968], [3.826, 7.128, 14.43], [6.514, 4.567, 19.061], [8.42, 0.641, 18.338], [4.815, 0.546, 20.624], [8.307, 1.808, 22.203], [4.954, 9.866, 16.971], [1.164, 5.848, 18.482], [3.112, 3.302, 17.045], [6.553, 2.959, 22.632], [3.104, 8.514, 14.988], [6.431, 8.478, 17.509], [10.053, 4.394, 21.1], [10.043, 1.866, 18.824], [4.814, 5.796, 20.618], [10.06, 0.518, 22.577], [1.304, 0.552, 20.619], [4.809, 7.056, 22.2], [1.337, 9.966, 16.757], [1.698, 7.616, 17.845], [10.063, 8.209, 22.63], [8.31, 8.524, 20.817], [4.812, 8.523, 20.811], [6.565, 9.919, 18.983], [9.008, 1.581, 16.555], [4.808, 1.808, 22.203], [4.859, 4.483, 16.996], [4.933, 5.736, 18.558], [4.69, 2.037, 16.576], [6.446, 3.188, 16.272], [1.327, 2.192, 17.001], [1.305, 1.809, 22.202], [2.784, 5.957, 14.696], [1.304, 3.276, 20.81], [1.306, 7.059, 22.197], [1.56, 0.946, 14.486], [8.128, 4.133, 17.13], [1.222, 4.727, 14.346], [6.564, 0.518, 22.574], [4.807, 3.27, 20.808], [3.056, 5.766, 22.562], [10.06, 9.646, 21.103], [8.303, 5.802, 20.62], [3.056, 4.389, 21.098], [8.304, 3.275, 20.812], [1.299, 5.799, 20.617], [6.743, 1.824, 18.056], [3.031, 4.842, 18.885], [9.788, 6.902, 18.158], [10.242, 8.559, 17.165], [6.643, 7.112, 18.938], [3.057, 8.206, 22.628], [3.043, 9.934, 18.876], [4.946, 0.882, 18.347], [10.032, 4.578, 18.942], [6.558, 5.766, 22.576], [4.465, 7.447, 17.656], [6.557, 8.208, 22.633], [3.126, 8.857, 17.13], [6.563, 9.642, 21.106], [8.315, 0.551, 20.621], [1.332, 0.812, 18.482], [8.121, 5.715, 18.423], [6.556, 4.393, 21.102], [1.191, 3.094, 13.062], [10.055, 2.96, 22.63], [3.057, 0.517, 22.57], [8.309, 7.056, 22.204], [3.056, 2.958, 22.628], [7.611, 6.974, 13.938], [10.2, 9.846, 18.886], [1.309, 8.526, 20.806], [10.054, 5.768, 22.572], [3.06, 9.642, 21.103], [6.529, 4.725, 14.971], [9.656, 1.734, 14.293], [1.36, 4.742, 16.835], [2.801, 3.259, 14.895], [1.152, 9.44, 14.359], [10.057, 3.277, 17.23], [3.189, 1.984, 18.645], [10.136, 3.848, 15.173], [8.297, 9.372, 17.11], [0.587, 5.852, 12.718], [8.085, 8.709, 12.729]]}, "structure_after_r2SCAN": {"cell_angstrom": [10.5, 10.5, 28.0], "elements": "O O Si O O O O Si Si O O Si O O O Si O O Si Si Si O O Si O O O Si O O Si Si O O O O O Si Si O O O Si Si O O Si O O Si O O O O O O O O O Si O Si Si O O O O Si Si O O Si O Hf O Hf O Hf Hf O O Hf Hf O O O O Hf O O O O O O O Hf O Hf O Hf O Hf O O Hf O O Hf O O O Hf O Hf O O O O O Hf O O O Hf O O O O Hf Hf O Hf Hf Hf O O O Hf O O O O O Hf O Pm O O Zr Zr O O O O Pm", "tags": "01110100010100111001001000001100110001001010111011101010000110101111011111221112112122221122211211111212211122222222111112111212122112122221122211111111111", "positions_angstrom": [[2.293, 9.936, 7.342], [7.758, 0.541, 10.102], [6.935, 6.343, 14.874], [2.245, 7.368, 11.011], [10.026, 10.475, 7.548], [3.318, 5.072, 11.135], [7.614, 9.796, 6.239], [3.198, 8.731, 6.748], [0.568, 2.601, 8.816], [3.519, 1.508, 12.682], [9.346, 1.275, 5.451], [4.507, 1.768, 11.453], [1.461, 1.271, 8.823], [9.196, 4.045, 5.582], [5.836, 2.458, 12.079], [6.242, 7.033, 9.665], [9.878, 10.005, 13.807], [6.15, 9.936, 8.394], [1.002, 10.329, 8.242], [6.985, 1.681, 12.929], [3.392, 6.002, 7.624], [3.493, 7.612, 7.901], [8.421, 2.137, 12.078], [0.441, 7.893, 5.948], [5.853, 1.203, 6.433], [0.282, 7.858, 7.589], [1.754, 5.787, 7.691], [6.083, 5.442, 6.89], [0.415, 7.984, 15.181], [5.042, 0.426, 10.652], [0.398, 6.431, 8.4], [9.341, 2.633, 6.371], [7.392, 7.73, 10.398], [4.761, 7.045, 10.195], [2.081, 8.043, 5.676], [0.166, 2.857, 7.274], [4.703, 9.292, 6.266], [3.091, 4.046, 9.886], [6.062, 10.117, 6.778], [10.09, 9.16, 5.367], [7.274, 2.202, 14.42], [6.029, 2.026, 8.894], [3.647, 6.657, 11.323], [9.2, 10.286, 6.142], [1.008, 9.417, 9.58], [1.547, 3.731, 9.465], [0.669, 9.612, 11.148], [9.614, 5.577, 7.804], [10.046, 0.295, 11.216], [2.424, 2.22, 13.642], [9.72, 2.433, 9.73], [6.267, 6.156, 8.333], [7.54, 6.751, 16.369], [4.55, 5.86, 6.423], [1.788, 9.741, 12.252], [10.116, 6.56, 5.436], [7.469, 5.895, 6.117], [5.995, 3.833, 6.894], [8.076, 2.392, 7.351], [6.231, 0.568, 9.571], [5.481, 7.161, 14.938], [9.087, 5.544, 6.227], [8.983, 1.403, 10.729], [3.85, 4.76, 8.594], [10.351, 8.206, 11.549], [4.286, 7.176, 12.677], [3.802, 2.686, 10.327], [0.75, 6.822, 11.399], [6.465, 2.39, 7.376], [6.946, 0.099, 12.856], [0.235, 6.255, 9.962], [3.996, 7.188, 14.29], [6.731, 4.594, 18.812], [8.633, 0.659, 18.114], [5.045, 0.567, 20.392], [8.537, 1.829, 21.971], [5.167, 9.903, 16.744], [1.377, 5.88, 18.266], [3.332, 3.341, 16.89], [6.783, 2.98, 22.4], [3.273, 8.579, 14.808], [6.645, 8.507, 17.281], [10.283, 4.414, 20.868], [10.244, 1.887, 18.616], [5.044, 5.817, 20.386], [10.29, 0.538, 22.345], [1.534, 0.572, 20.387], [5.039, 7.076, 21.968], [1.543, 10.003, 16.541], [1.906, 7.655, 17.647], [10.292, 8.23, 22.398], [8.54, 8.545, 20.584], [5.042, 8.544, 20.579], [6.784, 9.949, 18.75], [9.266, 1.561, 16.336], [5.038, 1.829, 21.971], [5.064, 4.555, 16.761], [5.151, 5.782, 18.337], [4.899, 2.09, 16.401], [6.634, 3.275, 16.116], [1.564, 2.247, 16.848], [1.534, 1.83, 21.97], [2.987, 5.998, 14.576], [1.534, 3.296, 20.578], [1.536, 7.08, 21.964], [1.552, 1.068, 14.345], [8.359, 4.156, 16.916], [1.406, 4.778, 14.265], [6.794, 0.539, 22.342], [5.037, 3.291, 20.576], [3.286, 5.787, 22.33], [10.29, 9.666, 20.871], [8.533, 5.822, 20.387], [3.285, 4.41, 20.866], [8.534, 3.295, 20.58], [1.528, 5.82, 20.384], [6.974, 1.857, 17.834], [3.246, 4.862, 18.644], [10.01, 6.923, 17.968], [10.45, 8.577, 16.999], [6.863, 7.143, 18.706], [3.287, 8.227, 22.396], [3.267, 9.97, 18.655], [5.172, 0.906, 18.135], [10.264, 4.6, 18.717], [6.788, 5.787, 22.344], [4.674, 7.491, 17.451], [6.787, 8.229, 22.401], [3.344, 8.886, 16.935], [6.793, 9.662, 20.874], [8.545, 0.572, 20.389], [1.55, 0.841, 18.282], [8.344, 5.742, 18.197], [6.786, 4.414, 20.87], [1.379, 3.198, 12.875], [10.285, 2.981, 22.398], [3.287, 0.538, 22.338], [8.539, 7.077, 21.972], [3.286, 2.978, 22.396], [7.776, 7.066, 13.727], [10.424, 9.874, 18.669], [1.539, 8.546, 20.574], [10.284, 5.788, 22.34], [3.29, 9.662, 20.871], [6.744, 4.77, 14.737], [9.758, 1.788, 14.132], [1.541, 4.797, 16.596], [2.963, 3.291, 14.757], [1.283, 9.526, 14.261], [10.274, 3.289, 17.031], [3.421, 2.012, 18.466], [10.318, 3.819, 14.994], [8.516, 9.385, 16.903], [0.699, 5.91, 12.679], [8.245, 8.806, 12.596]]}, "notes_on_the_results": {"known_limit": "Where our DFT code holds a lanthanide's 4f shell in the core, it uses pslibrary's PAW files with an added f projector. That projector was set by agreement with VASP, so a repeat in VASP isn't wholly independent. "}, "run_times": ["melt and quench of 2 cells with the learned potential PET-MAD, 64 runs (155 atoms): 2,363 to 4,359 s each on 4 vCPUs (AMD EPYC, Intel Xeon).", "r²SCAN relaxation in our DFT code, 127 runs (155 atoms): 109 to 729 s each on 16 vCPUs (AMD EPYC, Intel Xeon).", "HSE06 single point in our DFT code, 4 runs (155 atoms): 402 to 594 s each on 16 vCPUs (AMD EPYC)."]}